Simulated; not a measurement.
{"formula": "AlZr4N3", "space_group": "P6_3/mmc", "property": "optical response and colour of a metal", "method": {"name": "r²SCAN", "program": "dft", "known_error": "In our tests on 21 metals, its reflectance near 633 nm missed the measured one by 4 percentage points in the median, but by 19 to 28 in copper, TiN and AuAl₂, and in an earlier test by 38 in VN."}, "notes": ["The spectrum is that of independent particles, without local fields or spin–orbit coupling. The free electrons' damping isn't calculated, but taken as 0.1 eV. The transitions between bands are smeared by 0.1 eV, and their lifetimes, which would smooth peaks and dips, are left out.", "A reflectance is a flat surface's at normal incidence, and the colour is that of its mirror reflection in daylight. They and ε are means over polarisations. The film is free-standing and has that mean ε, and the sunlight is AM1.5G. The sphere is far smaller than the wavelength, and a value for a range is a mean over photon energy.", "The lowest plasmon is taken as the first energy at which ε₁ rises through zero with an ε₂ under 2, or under 5 if that zero is sharp. The strongest peak of energy loss can lie far higher. Over 8 eV ε₁ often grazes zero, so the plasmon can be many eV wide, and another zero could have counted. Its energy hasn't been tested against measurement."], "structure": {"cell": {"a": 3.238, "c": 25.047}, "sites": [["Al", "2c", "1/3", "2/3", 0.25], ["Zr", "4e", 0, 0, 0.1572], ["Zr", "4f", "1/3", "2/3", 0.0547], ["N", "2a", 0, 0, 0], ["N", "4f", "1/3", "2/3", 0.6053]], "relaxed_in": "r²SCAN", "starting_structure": "a calculated one from the Open Quantum Materials Database"}, "values": {"unscreened_plasma_energy_of_free_electrons_eV": 2.58, "polarisation_of_plasmon_and_onset": "none, as they are those of the mean ε", "lowest_plasmon_eV": 15.16, "interband_onset_eV": null, "reflectance_percent": {"450 nm": 58, "550 nm": 69, "633 nm": 63, "650 nm": 62}, "permittivity_at_633_nm": {"ε1": -5.3, "ε2": 28}, "interband_ε2": {"0.5 eV": 47, "0.75 eV": 48, "1 eV": 62, "1.25 eV": 36, "1.5 eV": 32, "2 eV": 28, "3 eV": 8.1, "5 eV": 6.0}, "plasmonic_quality_−ε1/ε2_at_633_nm": 0.19, "colour_CIELAB": {"L*": 85, "a*": -6, "b*": 7, "C*": 9}, "sunlight_absorbed_by_an_opaque_piece_percent": 37, "daylight_through_a_10_nm_film_percent": 20, "width_of_hyperbolic_range_eV": 0.0, "absorption_of_a_small_sphere_in_water_um2_per_um3": {"400 to 700 nm": 20, "700 to 1350 nm": 3.9}, "mean_interband_ε2_from_800_to_2500_nm": 45}, "ground_state": {"method": "r²SCAN", "program": "dft", "energy_above_hull_meV_per_atom": 22, "magnetic_order": "none"}, "notes_on_the_results": {"notes": ["The free electrons' plasma energy is 2.58 eV (2.5 across c and 2.7 along c). The mean ε₁ first rises through zero at 0.35 eV, but with an ε₂ of 74 that is too damped to count as a plasmon. The lowest zero that is sharp, or has little loss, is the plasmon at 15.16 eV.", "Up to 8 eV, the mean ε₂ of the transitions between bands has a local peak of 62 at 1.0 eV. It is already over 1 at 0.3 eV, the lowest energy that is looked at, so no onset is given. A clear window, in which it stays under 1 just above the plasmon, is looked for only where the plasmon lies under 5 eV.", "At 633 nm, depending on the polarisation, it reflects 61% across c and 65% along c, a contrast of 4 points.", "Between 0.5 and 5 eV, a small sphere of it in water absorbs with its most prominent peak at 3.64 eV, where its cross-section for each volume is 58 μm² per μm³ and ε is −1.5 + 5.6i for the polarisation that absorbs most. The sphere's plasmon needs ε₁ near −3.5 and a small ε₂.", "From 1.05 eV to 1.87 eV, ε₁ is negative for one polarisation and positive for another, and that is the widest of several such stretches. But to count as hyperbolic it has to be larger in size than ε₂ in both, and no such range is 0.05 eV wide. Within that stretch it comes nearest at 1.20 eV, where ε is −13 + 41i across c and 7.5 + 38i along c."]}, "run_times": {"this_property": ["r²SCAN single point with independent-particle optics (16 atoms, 338 k-points, 111 empty bands): 40 min on 4 vCPUs (AMD EPYC)."]}}